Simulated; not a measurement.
{"formula": "Yb2Ti2O7", "space_group": "Fd-3m", "property": "the elastic constants, and the bulk, shear and Young's moduli", "method": {"name": "small strains, starting from the crystal as relaxed in BLYP", "program": "our DFT code", "run_in": "BLYP", "as_run": ["Our DFT code strained the relaxed crystal, in BLYP."], "in_general": "The cell is strained slightly along each independent direction, its atoms are relaxed, and the elastic constants are read from the stresses, in the ground state's own method and magnetic order. The moduli are Hill's means for a dense polycrystal at 0 K. They say how a perfect crystal gives at first, and nothing of when it yields or breaks. Our DFT code, VASP or ABINIT gives the forces and stresses, and our own scripts fit the constants to them. Outside our DFT code they also relax the atoms, and they correct VASP's stress for its cutoff.", "caveats": ["The ground state's runs didn't search the filling of the open d or f shell, so a state of lower energy, perhaps with a gap, may have been missed."]}, "notes": ["Our DFT code strained the relaxed crystal, in BLYP."], "structure": {"origin_choice": 2, "cell": {"a": 10.214}, "sites": [["Yb", "16c", 0, 0, 0], ["Ti", "16d", 0.5, 0.5, 0.5], ["O", "8a", 0.125, 0.125, 0.125], ["O", "48f", 0.4207, 0.125, 0.125]], "relaxed_in": "BLYP", "starting_structure": "a measured one from the Crystallography Open Database"}, "values": {"bulk_modulus_in_GPa": 164, "shear_modulus_in_GPa": 89, "Young's_modulus_in_GPa": 226}, "notes_on_the_results": {"notes": ["Elastic constants in GPa (atoms relaxed under strains of about 2%): C₁₁ = 299, C₁₂ = 96.8, C₄₄ = 81.6.", "A polycrystal, by Hill's mean: bulk modulus 164 GPa, shear modulus 89.0 GPa, Young's modulus 226 GPa, Poisson's ratio 0.27."]}, "run_times": {"this_calculation": ["Our DFT code, BLYP relaxation in a fixed cell for the elastic constants, 3 runs (22 atoms, 10×10×10 k-mesh, spin-polarised): from 29 s (1 step) to 7.0 min (5 steps) on 16 vCPUs (AMD EPYC), summing to 13 min."]}}